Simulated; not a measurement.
{"formula": "Li4RhNbO6", "space_group": "C2", "property": "relaxed structure and formation energy", "method": {"name": "r²SCAN", "program": "dft", "known_error": "On oxides and halides in our tests, it missed measured formation enthalpies by 0.07 eV per atom and volumes by 1% on average. Its competing phases and elements may have used any of our builds. Put on one zero, their energies agreed within 0.13 meV per atom in nine of ten, but about one magnetic run in fifty ended in another state."}, "notes": ["A learned potential took the relaxation's first steps, and DFT finished it. No distortion of lower symmetry was looked for, except any that an order of spins or orbitals brings, so the crystal may be unstable against one.", "The hull is built from a list of measured and predicted phases of these elements, in the same method. Most of those were relaxed by a learned potential and then loosely by DFT, which in a few left the potential's cell as it was.", "In our tests the cohesive energies of 22 transition metals missed by 0.4 eV per atom on average, and a compound carries its elements' errors in proportion.", "A label such as Li1 counts that element's sites, in the structure's order.", "The formation energy is relative to bcc Li, fcc Rh, bcc Nb and O₂ molecules.", "Our list of phases has no other structure of this formula, so none was compared.", "In our tests on compounds of Rh, Ir, Pd, Pt or Au with oxygen or a halogen, the gap in r²SCAN was typically 30 to 50% narrower than HSE06's, which may itself be too wide."], "values": {"formation_energy_eV_per_atom": -2.213, "energy_above_hull_meV_per_atom": 14, "cohesive_energy_eV_per_atom": 5.15, "band_gap_eV": 2.42, "gap_is_direct": false, "least_direct_gap_eV": 2.58, "density_g_per_cm3": 4.88, "volume_Å3_per_atom": 9.06, "magnetic_order": "none", "dimensions_of_bonding": 3, "is_polar": true, "nearest_neighbours_Å": {"Nb–O": 2.0, "Rh–O": 2.06, "Li–O": 2.08}, "neighbours": {"Li1, Li2 and Li3": "6 O at 2.08 to 2.19 Å [LiO₆ octahedron, angles 83 to 97°]", "Li4": "6 O (2 at 2.08, 2 at 2.09 and 2 at 2.10 Å) [LiO₆ octahedron, angles 86 to 92°]", "Rh": "6 O (4 at 2.06 and 2 at 2.07 Å) [RhO₆ octahedron]", "Nb": "6 O (4 at 2.00 and 2 at 2.01 Å) [NbO₆ octahedron]", "O1, O2 and O3": "1 Nb at 2.00 to 2.01 Å, 1 Rh at 2.06 to 2.07 Å and 4 Li at 2.08 to 2.19 Å"}, "shortest_distances_of_other_pairs_Å": {"Li–Li": 2.77, "Li–Rh": 2.92, "Li–Nb": 2.93, "Rh–Nb": 2.93}, "lowest_mixture_of_other_formulas": [{"formula": "Li3NbO4", "space_group": "I-43m", "share_of_atoms": 0.667, "formation_energy_eV_per_atom": -2.628, "structure_is_from": "the Materials Project"}, {"formula": "LiRhO2", "space_group": "R-3m", "share_of_atoms": 0.333, "formation_energy_eV_per_atom": -1.425, "structure_is_from": "the Materials Project"}], "energy_above_that_mixture_meV_per_atom": 14}, "structure": {"cell": {"a": 5.071, "b": 8.793, "c": 5.157, "beta": 108.88}, "sites": [["Li", "2a", 0, 0, 0], ["Li", "2a", 0, 0.3152, 0], ["Li", "2a", 0, 0.6741, 0], ["Li", "2b", 0, 0.1616, 0.5], ["Rh", "2b", 0, 0.8291, 0.5], ["Nb", "2b", 0, 0.4955, 0.5], ["O", "4c", 0.2371, 0.6579, 0.739], ["O", "4c", 0.2429, 0.336, 0.7383], ["O", "4c", 0.2447, 0.4938, 0.2642]], "relaxed_in": "r²SCAN", "before_relaxation": {"source": "a calculated one from the Open Quantum Materials Database", "space_group": "C2", "cell": {"a": 5.063, "b": 8.782, "c": 5.176, "beta": 108.94}, "sites": [["Li", "2a", 0, 0, 0], ["Li", "2a", 0, 0.3171, 0], ["Li", "2a", 0, 0.6722, 0], ["Li", "2b", 0, 0.1624, 0.5], ["Rh", "2b", 0, 0.83, 0.5], ["Nb", "2b", 0, 0.4956, 0.5], ["O", "4c", 0.2424, 0.6594, 0.7414], ["O", "4c", 0.2444, 0.3337, 0.7427], ["O", "4c", 0.2455, 0.4957, 0.2583]]}}, "notes_on_the_results": {"notes": ["Through their 6 O, Li1 to Li3 each share edges with 8 Li, 2 Rh and 2 Nb, and corners with 2 Li (Li–O–Li 174 to 176°), 2 Rh and 2 Nb. Through its 6 O, Li4 shares edges with 6 Li, 3 Rh and 3 Nb, and corners with 6 Li (Li–O–Li 174 to 176°). Through its 6 O, Rh shares edges with 9 Li and 3 Nb, and corners with 6 Li. Through its 6 O, Nb shares edges with 9 Li and 3 Rh, and corners with 6 Li.", "No moments survive from a start with parallel spins.", "The band gap is indirect, from the zone-boundary point k = (0, 1, 0) to a point near k = (0.19, 0.64, −0.41). The least direct gap lies at a point near k = (0.13, 0.64, 0.45). Here k is in the reciprocal axes of the conventional cell."]}, "run_times": {"relaxation_and_ground_state": ["The learned potential PET-MAD, first guess at the structure, which DFT may not use (12 atoms): 16 s on 4 vCPUs (AMD EPYC).", "r²SCAN single point, 2 runs (12 atoms): 12 s (360 k-points) and 18 s (100 k-points, spin-polarised) on 4 vCPUs.", "r²SCAN relaxation (12 atoms, 100 k-points, 6 steps): 9 s on 4 vCPUs (AMD EPYC).", "r²SCAN single point with band energies (12 atoms, 100 k-points, bands at 151 k-points): 11 s on 16 vCPUs (Intel Xeon).", "r²SCAN single point with band energies, 2 runs (12 atoms, 100 k-points): 9 s (bands at 83 k-points) and 14 s (bands at 34 k-points) on 4 vCPUs.", "Together these used 8.1 vCPU-minutes."]}}